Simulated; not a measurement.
{"formula": "LaAs2P", "space_group": "Pm", "property": "Bader charges", "method": {"name": "r²SCAN, with Bader's analysis of the density", "program": "our DFT code", "known_error": "In our tests on over 100 crystals, our DFT code's and VASP's mean charges of an element differed by 0.01 e in the median, and by about 0.3 e at most, in perchlorates, where our DFT code's match a calculation with all the electrons."}, "notes": ["Sites are numbered by element in the order of the structure's list, and are given only where an element's atoms differ by 0.05 e or more.", "A Bader charge is not an oxidation state: in a salt it's usually smaller, and in an alloy it also counts how the atoms share the space.", "Our own script averages the atoms' charges, and gives any maximum of the density on a bond between two like atoms of a non-metal or metalloid to those atoms.", "Electrons between the atoms, as in an electride, count as an atom's unless the density has a maximum there."], "caution": "The crystal's structure or ground state is in some doubt; see the notes after the results.", "values": {"mean_charges_e": {"La": 1.68, "As": -0.32, "P": -1.03}, "charges_of_unlike_sites_e": {"As1": -0.53, "As2": -0.11}, "mean_basin_volumes_Å3": {"La": 21.3, "As": 24.0, "P": 26.0}}, "structure": {"cell": {"a": 4.241, "b": 4.035, "c": 5.927, "beta": 110.02}, "sites": [["La", "1a", 0, 0, 0], ["As", "1a", 0.2852, 0, 0.5716], ["As", "1b", 0.6301, 0.5, 0.5284], ["P", "1b", 0.5515, 0.5, 0.1267]], "relaxed_in": "r²SCAN", "starting_structure": "a calculated one from the Alexandria database"}, "ground_state": {"method": "r²SCAN", "program": "our DFT code", "energy_above_hull_meV_per_atom": 43, "magnetic_order": "none"}, "notes_on_the_results": {"notes": ["The remaining notes are on the crystal's structure and ground state.", "The ground state's bands, in r²SCAN, touch or overlap only slightly, and that functional can close a real gap."]}, "run_times": {"this_property": ["Our DFT code, r²SCAN single point with Bader charges (4 atoms, 400 k-points): 14 s on 4 vCPUs (AMD EPYC)."]}}